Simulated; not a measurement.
{"formula": "Sr2PtAu3Sn4", "space_group": "P-4m2", "property": "relaxed structure and formation energy", "method": {"name": "r²SCAN", "program": "dft", "known_error": "On alloys and other crystals with few anions or none in our tests, it missed measured formation enthalpies by 0.05 eV per atom and volumes by 1.5% on average. Its competing phases and elements may have used any of our builds. Put on one zero, their energies agreed within 0.13 meV per atom in nine of ten, but about one magnetic run in fifty ended in another state."}, "notes": ["A learned potential took the relaxation's first steps, and DFT finished it. No distortion of lower symmetry was looked for, except any that an order of spins or orbitals brings, so the crystal may be unstable against one.", "The values with spin–orbit coupling rest on a further run, with no atom moved. All the others leave it out.", "The hull is built from a list of measured and predicted phases of these elements, in the same method. Most of those were relaxed by a learned potential and then loosely by DFT, which in a few left the potential's cell as it was.", "In our tests the cohesive energies of 22 transition metals missed by 0.4 eV per atom on average, and a compound carries its elements' errors in proportion.", "The states at the Fermi level are averaged over about 0.1 eV.", "A label such as Au1 counts that element's sites, in the structure's order.", "The formation energy is relative to fcc Sr (ferromagnetic in r²SCAN, unlike the real metal; the moments lower that metal by about 8 meV per Sr atom), fcc Pt, fcc Au and grey Sn.", "Our list of phases has no other structure of this formula, so none was compared.", "r²SCAN puts grey tin, the reference for Sn, about 0.1 eV per atom too far below white tin, the metal (against the real difference in Mehl et al., arXiv:2010.07168). So a metal's formation energy can be about 0.1 eV too high for each Sn atom, as our fit to measured intermetallics also finds, with a wide scatter. That changes its energy above the hull only where elemental Sn is a competing phase."], "values": {"formation_energy_eV_per_atom": -0.631, "energy_above_hull_meV_per_atom": 35, "cohesive_energy_eV_per_atom": 3.89, "band_gap_eV": 0.0, "states_at_fermi_level_per_eV_per_atom": 0.44, "unenhanced_sommerfeld_coefficient_mJ_per_K2_per_mol_of_atoms": 1.03, "density_g_per_cm3": 9.64, "volume_Å3_per_atom": 24.74, "magnetic_order": "none", "formation_energy_with_spin_orbit_eV_per_atom": -0.632, "band_gap_with_spin_orbit_eV": 0.0, "states_at_fermi_level_with_spin_orbit_per_eV_per_atom": 0.45, "dimensions_of_bonding": 3, "is_polar": false, "nearest_neighbours_Å": {"Au–Sn": 2.69, "Pt–Sn": 2.71, "Sr–Pt": 3.54}, "neighbours": {"Sr": "2 Pt at 3.54 Å, 6 Au (2 at 3.54 and 4 at 3.61 Å) and 8 Sn (4 at 3.58 and 4 at 3.76 Å) [1 more Sn at 3.98 Å]", "Pt": "4 Sn at 2.71 Å, 4 Au at 3.33 Å and 4 Sr at 3.54 Å", "Au1": "4 Sn at 2.71 Å, 4 Pt at 3.33 Å and 4 Sr at 3.54 Å", "Au2": "5 Sn (1 at 2.69 and 4 at 2.82 Å) and 4 Sr at 3.61 Å", "Sn1 and Sn2": "4 Au at 2.82 Å, 4 Sn at 3.33 Å and 4 Sr at 3.76 Å [distorted cuboctahedron]", "Sn3": "3 Au (1 at 2.69 and 2 at 2.71 Å), 2 Pt at 2.71 Å and 4 Sr at 3.58 Å [1 more Sr at 3.98 Å]"}, "lowest_mixture_of_other_formulas": [{"formula": "SrAu2Sn2", "space_group": "P4/nmm", "share_of_atoms": 0.5, "formation_energy_eV_per_atom": -0.585, "structure_is_from": "the Materials Project"}, {"formula": "SrPtAuSn2", "space_group": "P4/nmm", "share_of_atoms": 0.5, "formation_energy_eV_per_atom": -0.747, "structure_is_by_analogy": true}], "energy_above_that_mixture_meV_per_atom": 35}, "structure": {"cell": {"a": 4.712, "c": 11.144}, "sites": [["Sr", "2g", 0, 0.5, 0.2372], ["Pt", "1a", 0, 0, 0], ["Au", "1b", 0.5, 0.5, 0], ["Au", "2g", 0, 0.5, 0.6387], ["Sn", "1c", 0.5, 0.5, 0.5], ["Sn", "1d", 0, 0, 0.5], ["Sn", "2g", 0, 0.5, 0.8799]], "relaxed_in": "r²SCAN", "before_relaxation": {"source": "a calculated one from the Alexandria database", "space_group": "P-4m2", "cell": {"a": 4.744, "c": 11.304}, "sites": [["Sr", "2g", 0, 0.5, 0.2359], ["Pt", "1a", 0, 0, 0], ["Au", "1b", 0.5, 0.5, 0], ["Au", "2g", 0, 0.5, 0.6405], ["Sn", "1c", 0.5, 0.5, 0.5], ["Sn", "1d", 0, 0, 0.5], ["Sn", "2g", 0, 0.5, 0.8796]]}}, "notes_on_the_results": {"notes": ["No lower state came from starting with parallel spins."]}, "run_times": {"relaxation_and_ground_state": ["The learned potential PET-MAD, first guess at the structure, which DFT may not use (10 atoms): 9 s on 4 vCPUs (AMD EPYC).", "r²SCAN single point, 5 runs (10 atoms): from 14 s (128 k-points, light settings) to 29 s (384 k-points) on 4 vCPUs (AMD EPYC), summing to 1.7 min.", "r²SCAN relaxation (10 atoms, 192 k-points, 4 steps): 16 s on 16 vCPUs (AMD EPYC).", "r²SCAN single point with band energies (10 atoms, 196 k-points, bands at 101 k-points): 17 s on 16 vCPUs (AMD EPYC).", "r²SCAN single point with density of states (10 atoms, 72 k-points, 576-point k-mesh for the density of states): 24 s on 4 vCPUs (AMD EPYC).", "r²SCAN+SOC single point with density of states (10 atoms, 72 k-points, 576-point k-mesh for the density of states): 42 s on 16 vCPUs (AMD EPYC).", "Together these used 29 vCPU-minutes."]}}